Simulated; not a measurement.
{"formula": "Rb3La2NpTe6", "space_group": "C2/m", "property": "refractive index and optical absorption", "method": {"name": "r²SCAN+rVV10 by independent particles, moved to HSE06's gap, without excitons, local fields, phonons or spin–orbit coupling", "program": "dft", "known_error": "In our test on PbTe, whose gap spin–orbit coupling nearly closes, this method falsely made it a solar cell of 28% efficiency."}, "notes": ["Spin–orbit coupling, which is left out, splits a partly filled f shell, and may change the gap and this spectrum markedly.", "The onsets share the error of HSE06's gap. We have no test on such magnets, and in our tests on four magnetic dioxides of actinides HSE06 missed the measured gap by 0.3 eV on average.", "Coordinates of k are in the reciprocal axes of the conventional cell.", "The remaining notes are on the crystal's structure and ground state.", "A partly filled 5f shell has several states in r²SCAN, and a calculation can end in one that is up to 0.1 eV per atom above the lowest, with another gap and another ranking of the magnetic orders.", "The ground state's moments on neptunium are the spins alone, without the orbital moments that spin–orbit coupling brings. The real moments on neptunium, and their order, may be quite different, or they may vanish.", "With moments on an open 5f shell, the gap in r²SCAN+rVV10 was typically one to two thirds of HSE06's in our tests, both without spin–orbit coupling, which may narrow them.", "With spin–orbit coupling a gap in r²SCAN+rVV10 is usually too narrow, so it needn't be nearer the real one than the gap without.", "r²SCAN+rVV10 can choose the wrong magnetic order, or give one to a crystal that really has none."], "caution": "Some of these results are doubtful; see the notes after them.", "structure": {"cell": {"a": 8.111, "b": 14.023, "c": 8.84, "beta": 107.73}, "sites": [["Rb", "2a", 0, 0, 0], ["Rb", "4g", 0, 0.3318, 0], ["La", "4h", 0, 0.1663, 0.5], ["Np", "2d", 0, 0.5, 0.5], ["Te", "4i", 0.2412, 0, 0.7092], ["Te", "8j", 0.2341, 0.3359, 0.7087]], "relaxed_in": "r²SCAN+rVV10", "starting_structure": "a calculated one from the Alexandria database"}, "values": {"refractive_index_at_long_wavelengths": 2.37, "electronic_permittivity": 5.62, "refractive_index_at_589_nm": 2.62, "refractive_index_at_589_nm_by_polarisation": {"perpendicular to the ab plane": 2.42, "along b": 2.66, "along a": 2.78}, "birefringence_at_long_wavelengths": 0.183, "birefringence_at_589_nm": 0.357, "abbe_number": null, "onset_of_direct_absorption_at_1_per_μm_eV": 2.3, "onset_above_band_gap_eV": 0.48, "onset_of_direct_absorption_at_10_per_μm_eV": 3.35, "direct_absorption_at_589_nm_per_μm": 0, "efficiency_of_an_ideal_solar_cell_0.5_μm_thick_by_direct_absorption_percent": 12.5}, "ground_state": {"method": "r²SCAN+rVV10", "program": "dft", "energy_above_hull_meV_per_atom": 1, "magnetic_order": "ferromagnetic", "kind_of_order_is_decided_in_this_method": false}, "notes_on_the_results": {"notes": ["Spin–orbit coupling takes much of r²SCAN+rVV10's gap, so this spectrum, which lacks it, may be far from the real one.", "Every transition is moved up by 0.82 eV, which makes the least direct gap 2.24 eV, as in HSE06. The band gap in HSE06 is 1.82 eV, and without phonons nothing is absorbed between the two.", "The transition across r²SCAN+rVV10's least direct gap, at the zone-boundary point k = (0.5, 0.5, −0.5), is weak: its Kane energy 2|p|²/m is 0.16 eV, as a mean over polarisations. The first transition at that point whose mean Kane energy is 1 eV or more lies 1.11 eV higher.", "Some polarisation reaches 1 per μm at 2.27 eV, and at 2.40 eV all of them do, a spread of 0.13 eV. The first polarisation lies along a and the last perpendicular to the ab plane, 90° apart.", "Up to 9 eV, the mean ε₂, smoothed by 0.1 eV, has peaks of 6.5 at 3.8 eV and 8.4 at 6.2 eV.", "The mean index rises by 0.2598 from 656 to 486 nm, for an Abbe number of 6.3, which doesn't count, since the crystal absorbs at or near those wavelengths.", "Sunlight (AM1.5G) offers 19.0 mA/cm² above the band gap of 1.82 eV, of which a film 500 nm thick on a mirror, with no reflection at its front, absorbs 9.0 by direct transitions. With only the radiative loss of a perfect absorber with that gap, a film's efficiency would be 12.5%. With so indirect a gap a real film also absorbs with a phonon's help, as silicon does, and could be far more efficient.", "In a magnet one shift for all transitions is crude, and those within an ion's own shell, which colour many such crystals, are missing. With Np, spin–orbit coupling could lower the edge by anything from almost nothing to about 1.2 eV, and no value from this spectrum is corrected for that. If p, d or f levels of Np and Te form a band edge, spin–orbit coupling mixes them, which can brighten a weak or forbidden transition, though not one that parity forbids, and can shrink the spread between polarisations. r²SCAN+rVV10 misplaces the f levels of La and Np, so the transitions from or to them are unreliable.", "The remaining notes are on the crystal's structure and ground state.", "The magnetic order is undecided, since the lowest states are too close to rank with confidence. The spins lie 8.1 Å or more apart and hardly couple, so they would be paramagnetic at all but the lowest temperatures.", "The gap depends on the order: in r²SCAN+rVV10 and on the same k-points, another state, with opposed spins and no net moment, has a gap that is 0.13 eV wider."]}, "run_times": {"this_property": ["HSE06 single point with band energies, 2 runs (12 atoms, 18 k-points, bands at 6 k-points, spin-polarised): 13 to 39 min each on 16 vCPUs (Intel Xeon).", "PBEsol+U single point, 3 runs (12 atoms, 6 k-points, spin-polarised): 20 s to 2.4 min each on 4 vCPUs (Intel Xeon), summing to 3.4 min.", "PBEsol+U search for the lowest filling of the orbitals (12 atoms, 6 k-points, spin-polarised, light settings): 83 s on 4 vCPUs (Intel Xeon).", "r²SCAN+rVV10 single point with independent-particle optics, 2 runs (12 atoms, 96 k-points, spin-polarised): 67 s (1 k-point for the optics, 58 empty bands) and 14 min (116 empty bands, k·p interpolation between the k-points) on 16 vCPUs (AMD EPYC).", "Together these used 18 vCPU-hours."]}}